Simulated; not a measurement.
{"molecule": "HfCp2Br2", "what": "How dibromobis(cyclopentadienyl)hafnium ionises, takes up an electron and breaks into ions, in the gas", "formula": "C10H10Br2Hf", "ligands": {"Cp": "cyclopentadienyl"}, "about": "Each species is calculated as one molecule in vacuum, in its lowest form found. Molecules are chosen to fill series, and some have never been made.", "series": ["The ions of HfCp2X2, in the gas", "The ions of HfCpₙBr2, in the gas", "The ions of HfCp₄₋ₙBrₙ, in the gas", "The ions of HfCp2Brₙ, in the gas", "Ions by the loss of Cp from HfCp2X2, in the gas", "Ions by the loss of Cp from HfCp2Brₙ, in the gas", "Ions by the loss of X from HfCp2X2, in the gas", "Ions by the loss of Br from HfCpₙBr2, in the gas", "Ions by the loss of Br from HfCp₄₋ₙBrₙ, in the gas"], "method": {"program": "PySCF 2.15.1, with density fitting. Our own code converges most of its orbitals, by direct minimisation, moves the atoms, and does some of its sums in a faster order.", "structures": "Relaxed in ωB97X-D3(BJ) and def2-TZVP (def2-SVP on C and H past 12 atoms), with core potentials beyond Kr, and with diffuse s and p functions for an anion. Differences of its forces gave the harmonic vibrations. Hirshfeld's charges and spins rest on spherical, spin-restricted Hartree–Fock atoms in their ground configurations, with fractional fillings.", "search": "A neutral's shapes, conformers and spins were searched with the learned potential OrbMol-v2, and then with DFT. Each ion was relaxed in its likely spins, first in def2-SVP, from the neutral's structure, from forms that the potential proposed and, with up to 8 atoms, from stretched and bent ones. It's the lowest form that any start reached, even if its bonds changed. Other isomers weren't searched for, and may lie lower.", "energies": "Differences of single points on those structures, with all electrons and scalar relativity (X2C), in x2c-TZVPPall with diffuse s, p and d functions (on H, x2c-TZVPall with a diffuse s). Each electronic state is the lowest found in ωB97X-D3(BJ), and the other methods start from it. Open shells are unrestricted, and so is a singlet where that was found to lower it. The main method is ωB97M-V, whose VV10 term is added after convergence, and B2GP-PLYP is a double hybrid. Each species has the spin that is lowest in ωB97M-V, unless all three other functionals put another lower. PBE0, and r²SCAN more so, tend to spread a hole or an extra electron too widely, which makes such ions too stable. An anion counts only if it holds its electron, in ωB97M-V and at its own structure, since the energy of one that doesn't depends on the basis.", "shared_terms": "Every method's value includes the same spin–orbit shift, from two-component X2C with Boettger's screening, in a split-valence basis, with 30% exact and 70% non-collinear Slater exchange, whose spin part is scaled where a transition metal's spin would otherwise change. In tests that scaling itself lowered a state by up to 0.14 eV (2% of an ionisation energy), and which states had it isn't recorded. The shift can also miss much of a degenerate level's lowering, which matters most in small radicals of heavy metals. Adiabatic values and thresholds are for 0 K, with the same unscaled zero-point energies. Vertical ones have none. An affinity is positive where the anion lies below the neutral.", "neutrals_whose_search_was_refined_in_PBE0-D3(BJ)_in_dft": ["HfCp2Br2", "HfCpBr2", "Cp", "HfCp2Br"]}, "checks_against_measurements": ["On 24 measured vertical ionisation energies of transition metals' compounds (d⁰ and d¹⁰ halides and oxides, metallocenes and two carbonyls), ωB97M-V is off by a mean of 0.22 eV (2.3%), which passes the limit of 5% that was set beforehand, as do its trends. It had no case like this one, so this counts as unchecked.", "On 23 measured adiabatic ionisation energies of transition metals' compounds (small oxides, carbonyls, Cp compounds and three monofluorides), ωB97M-V is off by a mean of 0.22 eV (2.9%), which passes the limit of 5% that was set beforehand, as do its trends. It had no case like this one, so this counts as unchecked.", "On 36 measured adiabatic electron affinities of transition metals' compounds (mostly oxides and carbonyls, with only two halides), ωB97M-V is off by a mean of 0.20 eV (9.8%), which passes the limit of 12% that was set beforehand, as do its trends. It had no case like this one, so this counts as unchecked.", "On 14 measured vertical detachment energies (two thirds of them of metal halides' closed-shell anions), ωB97M-V is off by a mean of 0.13 eV (2.7%), but that is too few to judge. It gave no value for 1 more. Its mean signed error is -2.0%, and its largest is 0.22 eV. Its differences between related molecules are 17% off, and 5 of the 5 that are clearly not zero have the right sign. The other methods' mean errors are PBE0-D3(BJ) 11.1% on 14, r²SCAN-D4 15.0% on 14, B2GP-PLYP-D3(BJ) 5.4% on 14, CCSD(T) 1.2% on 14.", "On 16 measured thresholds of dissociative ionisation (of halomethanes, three hydrides and three carbonyls), ωB97M-V is off by a mean of 0.25 eV (2.1%), which passes the limit of 3% that was set beforehand, as do its trends. It had no case like this one, so this counts as unchecked.", "Vertical affinities and the other thresholds have no check of their own."], "check_of_the_search": "120 of these molecules, of up to 25 atoms, were drawn at random and calculated again from other starts, with twice the search. Of 63 main-group ones, 59 kept their ionisation energies and adiabatic affinity within 0.05 eV (about 0.5% of an ionisation energy), and in 1 a value changed by over 0.2 eV or only one search found the ion. Of 57 with a transition metal, 54 kept their ionisation energies and adiabatic affinity within 0.05 eV (about 0.5% of an ionisation energy), and in none a value changed by over 0.2 eV or only one search found the ion.", "check_in_a_second_code": "Psi4 1.11 repeated ωB97M-V's single points for 56 small molecules drawn at random, from its own first guess and with no search for the electronic state. Of 99 adiabatic ionisation energies and affinities, 88 agree within 0.02 eV (about 0.2% of an ionisation energy, or 1% of an affinity), and 9 differ by over 0.1 eV. In 8 of those Psi4's total energies are the higher, as they would be if it stopped in a higher state. The median difference is 0.3 meV. ", "doubts": ["Some of these results are doubtful; see the notes after them."], "ionisation": {"vertical_ionisation_energy": {"eV": {"ωB97M-V": 8.63, "PBE0-D3(BJ)": 8.22, "r²SCAN-D4": 8.02, "B2GP-PLYP-D3(BJ)": 8.39}, "agreement": "They agree on its sign, and span 0.61 eV (7% of ωB97M-V's).", "of_which_eV": {"spin–orbit": -0.02}}, "adiabatic_ionisation_energy": {"eV": {"ωB97M-V": 8.39, "PBE0-D3(BJ)": 8.07, "r²SCAN-D4": 7.89, "B2GP-PLYP-D3(BJ)": 8.23}, "agreement": "They agree on its sign, and span 0.50 eV (6% of ωB97M-V's).", "of_which_eV": {"zero-point": -0.06, "spin–orbit": -0.01}}, "the_ion's_relaxation_from_the_neutral's_structure_in_ωB97M-V_eV": -0.19, "the_orbital_that_is_emptied_in_ωB97M-V": {"percent_on": {"C 2p": 63, "Br 4p": 32}, "rms_radius_Å": 2.7, "without_that_electron_it_is_a": "doublet"}}, "attachment": {"vertical_electron_affinity": {"eV": {"ωB97M-V": 0.41, "PBE0-D3(BJ)": 0.41, "r²SCAN-D4": 0.43, "B2GP-PLYP-D3(BJ)": 0.3}, "agreement": "They agree on its sign, and span 0.13 eV (32% of ωB97M-V's).", "of_which_eV": {"spin–orbit": 0.01}}, "adiabatic_electron_affinity": {"eV": {"ωB97M-V": 0.83, "PBE0-D3(BJ)": 0.83, "r²SCAN-D4": 0.86, "B2GP-PLYP-D3(BJ)": 0.72}, "agreement": "They agree on its sign, and span 0.14 eV (17% of ωB97M-V's).", "of_which_eV": {"zero-point": 0.08, "spin–orbit": 0.0}}, "anion's_vertical_detachment_energy": {"eV": {"ωB97M-V": 1.08, "PBE0-D3(BJ)": 1.08, "r²SCAN-D4": 1.1, "B2GP-PLYP-D3(BJ)": 0.98}, "agreement": "They agree on its sign, and span 0.12 eV (11% of ωB97M-V's).", "of_which_eV": {"spin–orbit": 0.0}}, "the_ion's_relaxation_from_the_neutral's_structure_in_ωB97M-V_eV": -0.34, "the_extra_electron's_orbital_in_the_relaxed_anion_in_ωB97M-V": {"percent_on": {"Hf 5d": 53, "C 2p": 24, "Br 4p": 11, "beyond the free atoms' filled and partly filled shells": 10}, "rms_radius_Å": 2.1, "without_that_electron_it_is_a": "singlet"}}, "breaking": {"a_threshold_is": "The least energy that an electron has to bring, for two parts at rest in their lowest forms. An ion can appear later than that, since no barrier or rate of breaking is calculated, and attachment happens only at the molecule's resonances, which aren't calculated either. A negative threshold means that the step gives out energy. To break a bond into neutrals or an ion pair, an electron usually has to excite the molecule first, which can take several eV more than the energy given. Only the breaks that are listed were calculated, and another, such as one within a ligand or the loss of H2 or HX, may need less.", "breaks": [{"parts": [{"species": "HfCpBr2", "name": "dibromo(cyclopentadienyl)hafnium", "spins": {"HfCpBr2": "doublet", "HfCpBr2⁺": "singlet", "HfCpBr2⁻": "singlet"}, "in_ωB97M-V_eV": {"adiabatic ionisation energy": 6.69, "adiabatic electron affinity": 0.82}}, {"species": "Cp", "name": "cyclopentadienyl radical", "spins": {"Cp": "doublet", "Cp⁺": "triplet", "Cp⁻": "singlet"}, "in_ωB97M-V_eV": {"adiabatic ionisation energy": 8.32, "adiabatic electron affinity": 1.78}}], "thresholds": [{"bond dissociation energy at 0 K": "HfCp2Br2 → HfCpBr2 + Cp", "eV": {"ωB97M-V": 4.02, "PBE0-D3(BJ)": 3.89, "r²SCAN-D4": 3.71, "B2GP-PLYP-D3(BJ)": 4.21}, "agreement": "They agree on its sign, and span 0.50 eV (12% of ωB97M-V's).", "of_which_eV": {"zero-point": -0.23, "spin–orbit": 0.01}}, {"dissociative ionisation": "e⁻ + HfCp2Br2 → HfCpBr2⁺ + Cp + 2 e⁻", "eV": {"ωB97M-V": 10.71, "PBE0-D3(BJ)": 10.57, "r²SCAN-D4": 10.46, "B2GP-PLYP-D3(BJ)": 10.85}, "agreement": "They agree on its sign, and span 0.39 eV (4% of ωB97M-V's).", "of_which_eV": {"zero-point": -0.22, "spin–orbit": 0.01}, "dissociation_energy_of_HfCp2Br2⁺_into_these_in_ωB97M-V_eV": 2.32}, {"dissociative ionisation": "e⁻ + HfCp2Br2 → HfCpBr2 + Cp⁺ + 2 e⁻", "eV": {"ωB97M-V": 12.34, "PBE0-D3(BJ)": 12.14, "r²SCAN-D4": 11.91, "B2GP-PLYP-D3(BJ)": 12.4}, "agreement": "They agree on its sign, and span 0.49 eV (4% of ωB97M-V's).", "of_which_eV": {"zero-point": -0.15, "spin–orbit": 0.01}, "dissociation_energy_of_HfCp2Br2⁺_into_these_in_ωB97M-V_eV": 3.95}, {"dissociative attachment": "e⁻ + HfCp2Br2 → HfCpBr2⁻ + Cp", "eV": {"ωB97M-V": 3.2, "PBE0-D3(BJ)": 3.13, "r²SCAN-D4": 2.96, "B2GP-PLYP-D3(BJ)": 3.35}, "agreement": "They agree on its sign, and span 0.39 eV (12% of ωB97M-V's).", "of_which_eV": {"zero-point": -0.3, "spin–orbit": -0.02}, "dissociation_energy_of_HfCp2Br2⁻_into_these_in_ωB97M-V_eV": 4.03}, {"dissociative attachment": "e⁻ + HfCp2Br2 → HfCpBr2 + Cp⁻", "eV": {"ωB97M-V": 2.24, "PBE0-D3(BJ)": 2.16, "r²SCAN-D4": 2.03, "B2GP-PLYP-D3(BJ)": 2.38}, "agreement": "They agree on its sign, and span 0.35 eV (16% of ωB97M-V's).", "of_which_eV": {"zero-point": -0.23, "spin–orbit": 0.01}, "dissociation_energy_of_HfCp2Br2⁻_into_these_in_ωB97M-V_eV": 3.07}, {"ion pair": "e⁻ + HfCp2Br2 → HfCpBr2⁺ + Cp⁻ + e⁻", "eV": {"ωB97M-V": 8.93, "PBE0-D3(BJ)": 8.84, "r²SCAN-D4": 8.78, "B2GP-PLYP-D3(BJ)": 9.01}, "agreement": "They agree on its sign, and span 0.23 eV (3% of ωB97M-V's).", "of_which_eV": {"zero-point": -0.21, "spin–orbit": 0.01}}]}, {"parts": [{"species": "HfCp2Br", "name": "bromobis(cyclopentadienyl)hafnium", "spins": {"HfCp2Br": "doublet", "HfCp2Br⁺": "singlet", "HfCp2Br⁻": "singlet"}, "in_ωB97M-V_eV": {"adiabatic ionisation energy": 5.9, "adiabatic electron affinity": 0.46}}, {"species": "Br", "name": "bromine atom", "spins": {"Br": "doublet", "Br⁺": "triplet", "Br⁻": "singlet"}, "in_ωB97M-V_eV": {"adiabatic ionisation energy": 11.71, "adiabatic electron affinity": 3.23}}], "thresholds": [{"bond dissociation energy at 0 K": "HfCp2Br2 → HfCp2Br + Br", "eV": {"ωB97M-V": 3.9, "PBE0-D3(BJ)": 3.93, "r²SCAN-D4": 3.93, "B2GP-PLYP-D3(BJ)": 4.1}, "agreement": "They agree on its sign, and span 0.20 eV (5% of ωB97M-V's).", "of_which_eV": {"zero-point": -0.07, "spin–orbit": -0.15}}, {"dissociative ionisation": "e⁻ + HfCp2Br2 → HfCp2Br⁺ + Br + 2 e⁻", "eV": {"ωB97M-V": 9.8, "PBE0-D3(BJ)": 9.84, "r²SCAN-D4": 9.93, "B2GP-PLYP-D3(BJ)": 9.96}, "agreement": "They agree on its sign, and span 0.16 eV (2% of ωB97M-V's).", "of_which_eV": {"zero-point": -0.04, "spin–orbit": -0.15}, "dissociation_energy_of_HfCp2Br2⁺_into_these_in_ωB97M-V_eV": 1.41}, {"dissociative ionisation": "e⁻ + HfCp2Br2 → HfCp2Br + Br⁺ + 2 e⁻", "eV": {"ωB97M-V": 15.61, "PBE0-D3(BJ)": 15.68, "r²SCAN-D4": 15.74, "B2GP-PLYP-D3(BJ)": 15.77}, "agreement": "They agree on its sign, and span 0.16 eV (1% of ωB97M-V's).", "of_which_eV": {"zero-point": -0.07, "spin–orbit": -0.2}, "dissociation_energy_of_HfCp2Br2⁺_into_these_in_ωB97M-V_eV": 7.22}, {"dissociative attachment": "e⁻ + HfCp2Br2 → HfCp2Br⁻ + Br", "eV": {"ωB97M-V": 3.45, "PBE0-D3(BJ)": 3.46, "r²SCAN-D4": 3.42, "B2GP-PLYP-D3(BJ)": 3.55}, "agreement": "They agree on its sign, and span 0.13 eV (4% of ωB97M-V's).", "of_which_eV": {"zero-point": -0.17, "spin–orbit": -0.18}, "dissociation_energy_of_HfCp2Br2⁻_into_these_in_ωB97M-V_eV": 4.28}, {"dissociative attachment": "e⁻ + HfCp2Br2 → HfCp2Br + Br⁻", "eV": {"ωB97M-V": 0.67, "PBE0-D3(BJ)": 0.66, "r²SCAN-D4": 0.6, "B2GP-PLYP-D3(BJ)": 0.86}, "agreement": "They agree on its sign, and span 0.26 eV (39% of ωB97M-V's).", "of_which_eV": {"zero-point": -0.07, "spin–orbit": 0.0}, "dissociation_energy_of_HfCp2Br2⁻_into_these_in_ωB97M-V_eV": 1.5}, {"ion pair": "e⁻ + HfCp2Br2 → HfCp2Br⁺ + Br⁻ + e⁻", "eV": {"ωB97M-V": 6.57, "PBE0-D3(BJ)": 6.58, "r²SCAN-D4": 6.61, "B2GP-PLYP-D3(BJ)": 6.72}, "agreement": "They agree on its sign, and span 0.15 eV (2% of ωB97M-V's).", "of_which_eV": {"zero-point": -0.04, "spin–orbit": 0.0}}]}], "notes": ["In ωB97M-V the lowest dissociative ionisation here is e⁻ + HfCp2Br2 → HfCp2Br⁺ + Br + 2 e⁻, at 9.80 eV. It's the lowest in the other methods too.", "In ωB97M-V the lowest dissociative attachment here is e⁻ + HfCp2Br2 → HfCp2Br + Br⁻, at 0.67 eV. It's the lowest in the other methods too."]}, "structures": [{"species": "HfCp2Br2", "spin": "singlet", "in_ωB97X-D3(BJ)": {"parts": [{"part": "Hf", "count": 1, "Hirshfeld_charge_e": 0.48}, {"part": "Cp", "count": 2, "distances_Å": {"Hf–C": [2.477, 2.488, 2.499, 2.51, 2.519]}, "Hirshfeld_charge_e": 0.01}, {"part": "Br", "count": 2, "distances_Å": {"Hf–Br": 2.559}, "Hirshfeld_charge_e": -0.25}], "angles_degrees": {"Br–Hf–Br": [98], "Br–Hf–Cp": [106, 107], "Cp–Hf–Cp": [129]}, "zero_point_energy_eV": 4.719, "atoms_Å": "Hf 0.000 0.000 0.000; C -2.332 0.223 -0.872; C -2.100 -1.154 -0.669; C -1.085 -1.569 -1.579; C -0.729 -0.447 -2.369; C -1.475 0.663 -1.920; H -3.023 0.849 -0.310; H -2.607 -1.787 0.058; H -0.681 -2.576 -1.682; H 0.029 -0.433 -3.149; H -1.391 1.685 -2.287; C 0.108 -2.121 1.296; C 1.442 -1.683 1.157; C 1.585 -0.471 1.889; C 0.343 -0.175 2.489; C -0.586 -1.173 2.101; H -0.317 -3.025 0.860; H 2.221 -2.167 0.571; H 2.488 0.135 1.948; H 0.121 0.698 3.099; H -1.632 -1.222 2.402; Br 2.172 0.416 -1.288; Br -0.445 2.409 0.742"}}, {"species": "HfCp2Br2⁺", "spin": "doublet", "⟨S²⟩_in_ωB97M-V": 0.77, "starts_relaxed": {"by the learned potential": 28, "by DFT": 3}, "in_ωB97X-D3(BJ)": {"parts": [{"part": "Hf", "count": 1, "Hirshfeld_charge_e": 0.47, "Hirshfeld_spin": 0.0}, {"part": "Cp", "count": 1, "distances_Å": {"Hf–C": [2.521, 2.53, 2.531, 2.545, 2.564]}, "Hirshfeld_charge_e": 0.41, "Hirshfeld_spin": 0.49}, {"part": "Cp", "count": 1, "distances_Å": {"Hf–C": [2.489, 2.503, 2.508, 2.522, 2.539]}, "Hirshfeld_charge_e": 0.35, "Hirshfeld_spin": 0.36}, {"part": "Br", "count": 2, "distances_Å": {"Hf–Br": 2.487}, "Hirshfeld_charge_e": -0.12, "Hirshfeld_spin": 0.07}], "angles_degrees": {"Br–Hf–Br": [99], "Br–Hf–Cp": [107, 109, 110], "Cp–Hf–Cp": [120]}, "zero_point_energy_eV": 4.662, "atoms_Å": "Hf 0.000 0.000 0.000; C -2.261 0.064 -1.136; C -2.005 -1.304 -0.926; C -0.845 -1.677 -1.718; C -0.434 -0.553 -2.430; C -1.315 0.539 -2.082; H -3.059 0.650 -0.683; H -2.618 -1.986 -0.340; H -0.419 -2.678 -1.794; H 0.386 -0.499 -3.144; H -1.265 1.551 -2.488; C -0.242 -2.230 1.190; C 1.118 -1.857 1.262; C 1.205 -0.691 2.065; C -0.124 -0.329 2.478; C -1.014 -1.262 1.934; H -0.630 -3.137 0.730; H 1.956 -2.377 0.800; H 2.122 -0.162 2.329; H -0.382 0.517 3.114; H -2.091 -1.290 2.098; Br 2.266 0.417 -0.937; Br -0.579 2.330 0.654"}}, {"species": "HfCp2Br2⁻", "spin": "doublet", "⟨S²⟩_in_ωB97M-V": 0.75, "starts_relaxed": {"by the learned potential": 28, "by DFT": 2}, "in_ωB97X-D3(BJ)": {"parts": [{"part": "Hf", "count": 1, "Hirshfeld_charge_e": 0.39, "Hirshfeld_spin": 0.55}, {"part": "Cp", "count": 2, "distances_Å": {"Hf–C": [2.433, 2.446, 2.482, 2.518, 2.545]}, "Hirshfeld_charge_e": -0.32, "Hirshfeld_spin": 0.17}, {"part": "Br", "count": 2, "distances_Å": {"Hf–Br": 2.691}, "Hirshfeld_charge_e": -0.38, "Hirshfeld_spin": 0.05}], "angles_degrees": {"Br–Hf–Br": [88], "Br–Hf–Cp": [106, 107], "Cp–Hf–Cp": [134]}, "zero_point_energy_eV": 4.638, "atoms_Å": "Hf 0.000 0.000 0.000; C -2.295 -0.008 -0.847; C -1.820 -1.352 -0.883; C -0.783 -1.440 -1.863; C -0.654 -0.156 -2.455; C -1.565 0.720 -1.836; H -3.091 0.389 -0.218; H -2.217 -2.178 -0.295; H -0.212 -2.330 -2.130; H 0.095 0.128 -3.192; H -1.643 1.790 -2.022; C -0.147 -1.912 1.500; C 1.234 -1.745 1.186; C 1.662 -0.533 1.810; C 0.565 0.035 2.483; C -0.571 -0.794 2.284; H -0.757 -2.770 1.227; H 1.861 -2.425 0.610; H 2.649 -0.084 1.713; H 0.562 1.000 2.986; H -1.571 -0.617 2.679; Br 2.301 0.648 -1.235; Br -0.314 2.602 0.606"}}], "notes_on_the_results": {"doubts": ["The methods disagree on the spin of HfCpBr2⁻: the triplet is lower in PBE0-D3(BJ) and r²SCAN-D4, by up to 0.10 eV. The relaxed HfCpBr2⁻ is taken as the singlet in every method."]}, "run_times": ["ωB97X-D3(BJ) relaxations of a neutral species, with its vibrations, and its single points in four functionals and with spin–orbit coupling, and its ions at that structure, its Hartree–Fock orbitals and its dipole in small fields, in PySCF, 2 runs (22 to 23 atoms): 2,700 to 2,801 s each on 16 vCPUs (AMD EPYC).", "search over the ions' shapes, conformers and spins, with the learned potential OrbMol-v2, 4 runs (10 to 23 atoms): 28 to 382 s each on 4 vCPUs (AMD EPYC).", "ωB97X-D3(BJ) relaxations of a cation, with its vibrations, and its single points in four functionals and with spin–orbit coupling, in PySCF, 2 runs (22 to 23 atoms): 1,626 to 5,642 s each on 16 vCPUs (AMD EPYC).", "ωB97X-D3(BJ) relaxations of an anion, with its vibrations, and its single points in four functionals and with spin–orbit coupling, in PySCF, 2 runs (22 to 23 atoms): 3,465 to 6,091 s each on 16 vCPUs (AMD EPYC).", "ωB97X-D3(BJ) relaxations of a neutral species, with its vibrations, and its single points in four functionals and with spin–orbit coupling, and its ions at that structure, its Hartree–Fock orbitals and its dipole in small fields, in PySCF (13 atoms): 2,232 s on 8 vCPUs (AMD EPYC).", "ωB97X-D3(BJ) relaxations of a cation, with its vibrations, and its single points in four functionals and with spin–orbit coupling, in PySCF (13 atoms): 1,101 s on 8 vCPUs (AMD EPYC).", "ωB97X-D3(BJ) relaxations of an anion, with its vibrations, and its single points in four functionals and with spin–orbit coupling, in PySCF (13 atoms): 2,389 s on 8 vCPUs (AMD EPYC).", "ωB97X-D3(BJ) relaxations of a neutral species, with its vibrations, and its single points in four functionals and with spin–orbit coupling, and its ions at that structure, its Hartree–Fock orbitals and its dipole in small fields, in PySCF, 2 runs (1 to 10 atoms): 18 to 519 s each on 4 vCPUs (AMD EPYC).", "ωB97X-D3(BJ) relaxations of a cation, with its vibrations, and its single points in four functionals and with spin–orbit coupling, in PySCF, 2 runs (1 to 10 atoms): 17 to 537 s each on 4 vCPUs (AMD EPYC).", "ωB97X-D3(BJ) relaxations of an anion, with its vibrations, and its single points in four functionals and with spin–orbit coupling, in PySCF, 2 runs (1 to 10 atoms): 22 to 441 s each on 4 vCPUs (AMD EPYC)."]}